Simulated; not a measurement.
{"formula": "La3Mg", "space_group": "P4/mmm", "property": "Bader charges", "method": {"name": "r²SCAN, with Bader's analysis of the density", "program": "our DFT code", "known_error": "In our tests on over 100 crystals, our DFT code's and VASP's mean charges of an element differed by 0.01 e in the median, and by about 0.3 e at most, in perchlorates, where our DFT code's match a calculation with all the electrons."}, "notes": ["Sites are numbered by element in the order of the structure's list, and are given only where an element's atoms differ by 0.05 e or more.", "A Bader charge is not an oxidation state: in a salt it's usually smaller, and in an alloy it also counts how the atoms share the space.", "Our own script averages the atoms' charges, and gives any maximum of the density on a bond between two like atoms of a non-metal or metalloid to those atoms.", "Electrons between the atoms, as in an electride, count as an atom's unless the density has a maximum there."], "values": {"mean_charges_e": {"La": 0.19, "Mg": -0.57}, "charges_of_unlike_sites_e": {"La1": -0.03, "La2": 0.3}, "mean_basin_volumes_Å3": {"La": 35.8, "Mg": 29.8}}, "structure": {"cell": {"a": 3.843, "c": 9.296}, "sites": [["La", "1a", 0, 0, 0], ["La", "2h", 0.5, 0.5, 0.2714], ["Mg", "1b", 0, 0, 0.5]], "relaxed_in": "r²SCAN", "starting_structure": "a calculated one from the Alexandria database"}, "ground_state": {"method": "r²SCAN", "program": "our DFT code", "energy_above_hull_meV_per_atom": 28, "magnetic_order": "none"}, "notes_on_the_results": {"notes": ["The remaining notes are on the crystal's structure and ground state.", "Another structure of this formula, one built by analogy with a form of Tb₃Mg, in space group P4/mmm too, with much the same sites but 2% larger in volume, lies 22 meV per atom below the crystal."]}, "run_times": {"this_property": ["Our DFT code, r²SCAN single point with Bader charges (4 atoms, 1,440 k-points): 19 s on 4 vCPUs (AMD EPYC)."]}}